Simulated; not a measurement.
{"property": "hyperfine couplings of a paramagnetic defect, as ESR and ENDOR would see them", "host": "wurtzite GaN", "formula": "GaN", "defect": "Ag on a site of Ga", "symbol": "Ag_Ga", "charge": 0, "spin_S": "1", "method": "Every coupling is calculated by DFT, and not measured, in the plane-wave PAW program VASP 6.6.1 (a patched build), with the tensors as in Szász, Hornos, Marsman and Gali (Phys. Rev. B 88, 075202). Each is under its method's name: the screened hybrid HSE06; DD-PBE0, an unscreened hybrid with a share of 1/ε∞ = 0.184 of exact exchange (with ε∞ from r²SCAN in our DFT code); the meta-GGA r²SCAN; or the GGA PBEsol. With less exact exchange a trapped carrier tends to spread further. The cell has 156 sites, on r²SCAN's lattice from our DFT code, with the Γ point alone, a cutoff of 405 eV and the PAW files Ag_sv_GW, Ga_d_GW and N. The starting structure and the spin came from an earlier search over sites, shapes and spins, in r²SCAN and HSE06 in our DFT code. That state was first relaxed more tightly in HSE06 in that program. HSE06 relaxed it at that spin, aiming at forces under 0.05 eV/Å. Each method was then made self-consistent at that one structure and spin, from HSE06's orbitals. To show the one k-point's error, which is probably smaller in the hybrids, PBEsol was also run on a 2×2×2 Monkhorst–Pack mesh. The contact term includes VASP's perturbative term for the core's polarisation at Ag and N, which VASP finds with a GGA's potential in every method. It leaves out the frozen core's polarisation at Ga. No zero-field splitting is given, since this method can't give one for spins on heavier atoms or on separate anions. The calculation is scalar-relativistic, with no spin–orbit coupling, and so has no g shift and no orbital term. It has no vibrations either. Nuclear spins, moments and abundances are from EasySpin's table, after Stone (IAEA INDC(NDS)-0658 and 0650).", "lab_check": "For transition-metal guests' own nuclei, the method missed its check against 28 measured couplings: HSE06's median error in a coupling's size was 39%, with 8 within 30%. DD-PBE0's was 39%, r²SCAN's 51% and PBEsol's 48%. Even the 16 d³ and d⁵ ions of V to Fe, which have little orbital moment, were all too small in size in HSE06, by 30 to 57%. The 5 d⁷ and d⁸ ions of Co, Ni and Cu, whose orbital term is left out, were all too large, by 15 to 216%. For nuclei other than transition-metal guests' own, the method passed its check against 73 measured couplings of 45 centres: HSE06's median error in a coupling's size was 7%, with 65 within 30%. DD-PBE0's was 7%, r²SCAN's 10% and PBEsol's 19%. HSE06's median error in 16 measured quadrupole couplings' sizes was 8%, and 58 of 71 centres had the point group of their source's model. Signs weren't checked, and many of the measured values were read from abstracts or from others' tables. Another 8 measured centres have no finished calculation.", "known_error": "In tests in HSE06 on a few centres, the largest coupling of the atom with the most spin changed by up to 7% in a cell twice as large (5 centres, in SiC, AlN, Si₃N₄ and HfO₂), by up to 3% with a higher cutoff and finer grids (9 centres), and by under 1% when relaxed further (10). In the first two of those tests, weaker couplings changed by up to 11% and 6%. All of those were at the Γ point. For five more centres in smaller cells of InGaZnO₄, In₂O₃ and ZnO, three of them at a mean-value point, the higher cutoff and finer grids changed none by over 4%. In narrower gaps the spin reaches further, and the errors are larger: for Se⁺ in Si, in PBEsol, 512 sites on a mesh changed the nearest Si's coupling by about 20%, and a weaker one by over a factor of two. Each PAW file was tested on a few small radicals or free ions, against all-electron X2C in PySCF in the same functional, with the coupling's operator by our own code. Each isotope below has VASP's error in a for the worst test with s-like spin, and for the worst with pure p or d spin, whose a comes from polarisation alone, where there was such a test. Those errors are percentages of the all-electron HSE06 value, and a positive one lies on the side away from zero. With p or d spin, much of r²SCAN's and PBEsol's difference from HSE06 in a is this error in the core's treatment, so b and the atoms' spins compare the functionals more fairly. The field gradients weren't tested in that way. Quadrupole couplings of B, Zn, Ga, Ge and In may be somewhat off. Searching 47 defects again, with three times the random moves, found a state that was over 0.1 eV lower at 5 of their 154 stable charges (3%), all in oxides.", "definitions": "Couplings are for H = S·A·I, with the state's whole spin S, and include the sign of the isotope's magnetic moment. The isotropic part a is the contact term. The axial part b is half of the dipolar principal value of largest size, so an axial tensor has a + 2b along its axis and a − b across it. At g = 2, 28.0 MHz splits a line by 1 mT. Vzz is the electric field gradient's principal value of largest size, and η is |Vxx − Vyy|/|Vzz|. In the methods other than HSE06, b and Vzz are from the principal values whose axes lie nearest to HSE06's. An atom's spin is the net spin, in electrons, of all the space that is nearer to it than to any other atom, so a vacancy's is shared among its neighbours. The parts by angular momentum are those within its PAW sphere, which misses much of a diffuse orbital and can take in some of a neighbour's. Places are in Å from the defect's middle. They and the axes are in the Cartesian frame of the primitive cell below. A small v is a vacancy.", "notes": ["Spin lies in the d shell of Ag. Except in high-spin d⁵ and octahedral d³, the missing orbital term can change its couplings by up to a factor of three, or even their sign.", "The energy changes little in HSE06 as the spin is shared otherwise among its atoms, so a real centre may share it otherwise, or show an average."], "structure_in_HSE06": {"in_words": "One Ag lies on a 4-fold site of Ga, with 4 N at 2.15 to 2.16 Å.", "atoms_as_element_x_y_z_spin": ["Ag 0.00 0.00 0.00 0.46", "N 1.73 -1.10 -0.66 0.42", "N -0.01 2.04 -0.70 0.04", "N -0.01 -0.09 2.16 0.42", "N -1.74 -1.09 -0.66 0.42"]}, "spin_on_all_atoms_by_element": {"HSE06": {"Ag": 0.46, "Ga": 0.0, "N": 1.54}, "DD-PBE0": {"Ag": 0.46, "Ga": 0.01, "N": 1.53}, "r²SCAN": {"Ag": 0.46, "Ga": 0.0, "N": 1.54}, "PBEsol": {"Ag": 0.45, "Ga": 0.05, "N": 1.5}, "PBEsol on the mesh": {"Ag": 0.46, "Ga": 0.05, "N": 1.49}}, "isotopes": {"¹⁰⁷Ag": {"I": "1/2", "γ/2π_MHz/T": -1.731, "natural_abundance_percent": 51.839, "tests_on_radicals": {"with pure d spin": {"all_electron_a_in_HSE06_MHz": 108, "VASP's_error_percent": {"HSE06": 2}}, "with s-like spin": {"all_electron_a_in_HSE06_MHz": -1759, "VASP's_error_percent": {"HSE06": 1, "r²SCAN": 1, "PBEsol": 0}}, "VASP's_error_in_b_in_HSE06_percent": 1}}, "¹⁴N": {"I": "1", "γ/2π_MHz/T": 3.078, "Q_barn": 0.02044, "natural_abundance_percent": 99.632, "tests_on_radicals": {"with s-like spin": {"all_electron_a_in_HSE06_MHz": 127, "VASP's_error_percent": {"HSE06": 2, "r²SCAN": 13, "PBEsol": 5}}, "with pure p spin": {"all_electron_a_in_HSE06_MHz": 26.2, "VASP's_error_percent": {"HSE06": 6, "r²SCAN": 67, "PBEsol": 22}}, "VASP's_error_in_b_in_HSE06_percent": 3}}, "⁶⁹Ga": {"I": "3/2", "γ/2π_MHz/T": 10.248, "Q_barn": 0.171, "natural_abundance_percent": 60.108, "tests_on_radicals": {"with s-like spin": {"all_electron_a_in_HSE06_MHz": 1783, "VASP's_error_percent": {"HSE06": -1, "r²SCAN": -3, "PBEsol": 0}}, "with pure p spin": {"all_electron_a_in_HSE06_MHz": -310, "VASP's_error_percent": {"HSE06": 22, "r²SCAN": 31, "PBEsol": 5}}, "VASP's_error_in_b_in_HSE06_percent": -2}}}, "about_the_shells": "No symmetry was imposed on the runs. The approximate point group has those of the crystal's operations that keep the nearby atoms within 0.07 Å (0.2 Å in a flexible network, if its bonds match), and the main spins and their couplings within 15%, in HSE06 or on a mesh if one was run. Spins and tensors are averaged over it, since the supercell and its k-point often have less symmetry than the defect. Where they split like nuclei by more than that, the group found is too low. A shell is the nuclei of one element that lie about as far from the defect's middle and whose principal values match within about 5% of the largest, by symmetry or by chance. Its values are their mean, and its place, neighbours and axis are those of one of them. Only the defect's own atoms, those with the most spin and the most strongly coupled are given, and none that lies nearly as close to the defect's image in the next cell. The values are for one frozen structure, whose spin can be gathered on fewer atoms than ESR finds. A real centre that hops or tunnels between like distortions shows their average, and one on another of the host's sites may differ.", "approximate_point_group": "Cs", "shells": [{"nucleus": "¹⁰⁷Ag", "count": 1, "role": "the defect's own and the one with the most spin in HSE06", "place_Å": "0.00 0.00 0.00", "neighbours": "4 N at 2.15 to 2.16 Å", "spin_on_each_atom": {"HSE06": 0.459, "DD-PBE0": 0.463, "r²SCAN": 0.457, "PBEsol": 0.451, "PBEsol on the mesh": 0.457}, "spin_in_its_sphere_in_HSE06": {"s": -0.013, "p": 0.025, "d": 0.404, "f": 0.001}, "isotropic_a_MHz": {"HSE06": 88.1, "DD-PBE0": 76.6, "r²SCAN": 65.3, "PBEsol": 35.4, "PBEsol on the mesh": 36.7}, "core's_part_of_a_in_HSE06_MHz": 8.89, "axial_b_MHz": {"HSE06": 9.43, "DD-PBE0": 9.29, "r²SCAN": 8.63, "PBEsol": 8.48, "PBEsol on the mesh": 7.64}, "principal_values_in_HSE06_MHz": [107, 79.3, 78.0], "axis_of_b_in_HSE06": "0.00 0.95 -0.31"}, {"nucleus": "¹⁴N", "count": 3, "place_Å": "-0.01 -0.09 2.16", "from_the_nearest_atom_with_the_most_spin_Å": 2.16, "neighbours": "3 Ga at 1.93 to 1.95 Å and 1 Ag at 2.16 Å", "spin_on_each_atom": {"HSE06": 0.423, "DD-PBE0": 0.408, "r²SCAN": 0.39, "PBEsol": 0.342, "PBEsol on the mesh": 0.342}, "spin_in_its_sphere_in_HSE06": {"s": 0.015, "p": 0.291}, "isotropic_a_MHz": {"HSE06": 13.5, "DD-PBE0": 12.1, "r²SCAN": 17.5, "PBEsol": 8.82, "PBEsol on the mesh": 8.75}, "core's_part_of_a_in_HSE06_MHz": -10.8, "axial_b_MHz": {"HSE06": 10.0, "DD-PBE0": 9.59, "r²SCAN": 9.1, "PBEsol": 7.46, "PBEsol on the mesh": 7.46}, "principal_values_in_HSE06_MHz": [33.5, 4.13, 2.77], "axis_of_b_in_HSE06": "0.00 0.10 0.99", "quadrupole_coupling_eQVzz/h_MHz": {"HSE06": 2.34, "DD-PBE0": 2.19, "r²SCAN": 1.9, "PBEsol": 1.51, "PBEsol on the mesh": 1.49}, "η_in_HSE06": 0.15}, {"nucleus": "⁶⁹Ga", "count": 1, "place_Å": "-0.01 1.80 2.62", "from_the_nearest_atom_with_the_most_spin_Å": 3.18, "neighbours": "4 N at 1.94 to 1.96 Å", "spin_on_each_atom": {"HSE06": 0.0, "DD-PBE0": 0.001, "r²SCAN": 0.0, "PBEsol": 0.003, "PBEsol on the mesh": 0.003}, "spin_in_its_sphere_in_HSE06": {"s": -0.003, "p": -0.004, "d": 0.006}, "isotropic_a_MHz": {"HSE06": -29.9, "DD-PBE0": -28.0, "r²SCAN": -31.9, "PBEsol": -22.4, "PBEsol on the mesh": -21.5}, "axial_b_MHz": {"HSE06": 0.76, "DD-PBE0": 0.76, "r²SCAN": 0.49, "PBEsol": 0.63, "PBEsol on the mesh": 0.76}, "principal_values_in_HSE06_MHz": [-31.2, -30.0, -28.4], "quadrupole_coupling_eQVzz/h_MHz": {"HSE06": 9.16, "DD-PBE0": 9.06, "r²SCAN": 8.86, "PBEsol": 8.55, "PBEsol on the mesh": 8.59}, "η_in_HSE06": 0.01}, {"nucleus": "⁶⁹Ga", "count": 2, "place_Å": "3.20 -0.05 0.03", "from_the_nearest_atom_with_the_most_spin_Å": 3.2, "neighbours": "4 N at 1.94 to 1.95 Å", "spin_on_each_atom": {"HSE06": 0.001, "DD-PBE0": 0.002, "r²SCAN": 0.001, "PBEsol": 0.005, "PBEsol on the mesh": 0.005}, "spin_in_its_sphere_in_HSE06": {"s": -0.003, "p": -0.004, "d": 0.007}, "isotropic_a_MHz": {"HSE06": -29.3, "DD-PBE0": -27.2, "r²SCAN": -31.0, "PBEsol": -19.9, "PBEsol on the mesh": -19.5}, "axial_b_MHz": {"HSE06": -0.84, "DD-PBE0": -0.94, "r²SCAN": -0.92, "PBEsol": -1.3, "PBEsol on the mesh": -1.24}, "principal_values_in_HSE06_MHz": [-31.0, -29.3, -27.7], "quadrupole_coupling_eQVzz/h_MHz": {"HSE06": 5.81, "DD-PBE0": 5.78, "r²SCAN": 5.56, "PBEsol": 5.53, "PBEsol on the mesh": 5.47}, "η_in_HSE06": 0.91}, {"nucleus": "⁶⁹Ga", "count": 2, "place_Å": "1.60 -2.87 0.04", "from_the_nearest_atom_with_the_most_spin_Å": 3.29, "neighbours": "4 N at 1.91 to 1.95 Å", "spin_on_each_atom": {"HSE06": -0.005, "DD-PBE0": -0.004, "r²SCAN": -0.005, "PBEsol": -0.001, "PBEsol on the mesh": -0.001}, "spin_in_its_sphere_in_HSE06": {"s": -0.003, "p": -0.006, "d": 0.005}, "isotropic_a_MHz": {"HSE06": -30.2, "DD-PBE0": -28.5, "r²SCAN": -31.9, "PBEsol": -24.4, "PBEsol on the mesh": -23.0}, "axial_b_MHz": {"HSE06": 0.42, "DD-PBE0": 0.45, "r²SCAN": 0.58, "PBEsol": 0.63, "PBEsol on the mesh": 0.58}, "principal_values_in_HSE06_MHz": [-30.8, -30.5, -29.4], "axis_of_b_in_HSE06": "0.81 -0.50 -0.30", "quadrupole_coupling_eQVzz/h_MHz": {"HSE06": -6.2, "DD-PBE0": -6.31, "r²SCAN": -6.64, "PBEsol": -6.99, "PBEsol on the mesh": -6.73}, "η_in_HSE06": 0.32}, {"nucleus": "⁶⁹Ga", "count": 2, "place_Å": "1.59 -0.99 -2.60", "from_the_nearest_atom_with_the_most_spin_Å": 3.2, "neighbours": "4 N at 1.94 to 1.95 Å", "spin_on_each_atom": {"HSE06": 0.001, "DD-PBE0": 0.002, "r²SCAN": 0.001, "PBEsol": 0.005, "PBEsol on the mesh": 0.005}, "spin_in_its_sphere_in_HSE06": {"s": -0.003, "p": -0.004, "d": 0.007}, "isotropic_a_MHz": {"HSE06": -27.3, "DD-PBE0": -25.5, "r²SCAN": -28.8, "PBEsol": -19.1, "PBEsol on the mesh": -18.5}, "axial_b_MHz": {"HSE06": 1.25, "DD-PBE0": 1.31, "r²SCAN": 1.23, "PBEsol": 1.46, "PBEsol on the mesh": 1.4}, "principal_values_in_HSE06_MHz": [-28.8, -28.4, -24.8], "axis_of_b_in_HSE06": "0.49 -0.29 0.83", "quadrupole_coupling_eQVzz/h_MHz": {"HSE06": 7.22, "DD-PBE0": 7.03, "r²SCAN": 6.54, "PBEsol": 6.08, "PBEsol on the mesh": 6.19}, "η_in_HSE06": 0.21}, {"nucleus": "⁶⁹Ga", "count": 2, "place_Å": "1.62 -1.01 2.64", "from_the_nearest_atom_with_the_most_spin_Å": 3.25, "neighbours": "4 N at 1.93 to 1.95 Å", "spin_on_each_atom": {"HSE06": -0.002, "DD-PBE0": -0.001, "r²SCAN": -0.002, "PBEsol": 0.002, "PBEsol on the mesh": 0.002}, "spin_in_its_sphere_in_HSE06": {"s": -0.003, "p": -0.004, "d": 0.005}, "isotropic_a_MHz": {"HSE06": -27.1, "DD-PBE0": -25.3, "r²SCAN": -28.3, "PBEsol": -20.3, "PBEsol on the mesh": -20.0}, "axial_b_MHz": {"HSE06": -0.51, "DD-PBE0": -0.6, "r²SCAN": -0.58, "PBEsol": -0.9, "PBEsol on the mesh": -0.92}, "principal_values_in_HSE06_MHz": [-28.1, -26.9, -26.3], "axis_of_b_in_HSE06": "0.62 0.79 -0.02", "quadrupole_coupling_eQVzz/h_MHz": {"HSE06": 6.24, "DD-PBE0": 6.21, "r²SCAN": 6.21, "PBEsol": 6.09, "PBEsol on the mesh": 6.13}, "η_in_HSE06": 0.51}, {"nucleus": "¹⁴N", "count": 1, "place_Å": "-0.01 2.04 -0.70", "from_the_nearest_atom_with_the_most_spin_Å": 2.16, "neighbours": "3 Ga at 1.89 to 1.90 Å and 1 Ag at 2.16 Å", "spin_on_each_atom": {"HSE06": 0.042, "DD-PBE0": 0.046, "r²SCAN": 0.054, "PBEsol": 0.065, "PBEsol on the mesh": 0.085}, "spin_in_its_sphere_in_HSE06": {"p": 0.029}, "isotropic_a_MHz": {"HSE06": -0.68, "DD-PBE0": -0.55, "r²SCAN": 0.82, "PBEsol": 0.09, "PBEsol on the mesh": 0.53}, "core's_part_of_a_in_HSE06_MHz": -1.1, "axial_b_MHz": {"HSE06": -0.91, "DD-PBE0": -0.92, "r²SCAN": -1.0, "PBEsol": -0.92, "PBEsol on the mesh": -0.27}, "principal_values_in_HSE06_MHz": [-2.49, 0.47, -0.02], "axis_of_b_in_HSE06": "0.00 0.99 -0.17", "quadrupole_coupling_eQVzz/h_MHz": {"HSE06": -1.41, "DD-PBE0": -1.43, "r²SCAN": -1.5, "PBEsol": -1.4, "PBEsol on the mesh": -1.08}, "η_in_HSE06": 0.04}], "agreement_between_methods": {"about": "Each is against HSE06. The overlap is 1 − Σ|s − s′|/Σ(|s| + |s′|) over all atoms, and is 1 where their spins are the same. The counts and the mean are over the shells above that have a principal value of 5 MHz or more in HSE06, and the mean is of the changes' sizes, in the principal value whose axis lies nearest to that of HSE06's largest.", "DD-PBE0": {"overlap_of_the_atoms'_spins": 0.98, "shells_with_the_same_sign_of_a": "7 of 7", "same_strongest_shell": true, "mean_change_in_the_largest_principal_value_percent": 7}, "r²SCAN": {"overlap_of_the_atoms'_spins": 0.95, "shells_with_the_same_sign_of_a": "7 of 7", "same_strongest_shell": true, "mean_change_in_the_largest_principal_value_percent": 8}, "PBEsol": {"overlap_of_the_atoms'_spins": 0.88, "shells_with_the_same_sign_of_a": "7 of 7", "same_strongest_shell": true, "mean_change_in_the_largest_principal_value_percent": 28}}, "host_crystal": {"space_group": "P6_3mc", "primitive_cell_Å": ["3.1839 0.0000 0.0000", "-1.5920 2.7574 0.0000", "0.0000 0.0000 5.1846"], "supercell_matrix": [[3, -1, 1], [-2, -3, 2], [1, -2, -2]], "nearest_image_Å": 12.6}, "run_times": ["a rough start in PBEsol or PBEsol+U, an HSE06 relaxation, and the couplings in HSE06 and then in the three other methods, and in PBEsol on a mesh, in VASP (156 atoms): 12,343 s on 32 vCPUs (AMD EPYC)."]}